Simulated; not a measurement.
{"formula": "Ti2Pd9Zn", "space_group": "P4/mmm", "property": "orbital make-up of the electronic states", "method": {"name": "r²SCAN, with Löwdin's projections of the states", "program": "our DFT code", "known_error": "In our tests on 61 crystals, our DFT code and VASP agreed within 0.05 eV on a centre and 1 point on a share nine times in ten, but another choice of orbitals often changes a share by 10 to 60% of itself, and typically moves a centre by 0.1 eV, or by 0.3 for an early metal's d and 0.7 for a metal's p."}, "notes": ["Our DFT code projects the states on free atoms' orbitals, made orthogonal by Löwdin's method, and our own script averages over energy, so counts and shares are approximate.", "A shell's centre is the mean energy of the middle 80% of its filled states, over all its element's atoms, and its marks are the means around their 10% and 90% points. Its count includes its share of the bonds, so a formally empty shell has one too.", "In our tests against measurement (in arXiv:1505.05245 and arXiv:2007.11150), r²SCAN put the d states of Zn and Cd 1.6 to 3.2 eV too high.", "Energies are from the Fermi level, and states are counted down to −12 eV, or −17 for Ti 3d and Zn 3d. A shell may have gaps between its marks, so its centre is a mean and needn't be a level. Weight in a distant band can pull a mark far out, and the centre too.", "Densities of states are of both spins, and are converged to about 5%, except beside narrow peaks and in dips. Those at the Fermi level are averaged over about 0.1 eV, so beside a steep edge they take in its tail.", "The rest of the states lies in shells that aren't named, such as most elements' outer s, or in no orbital, as between the atoms. Most metals' empty p shells aren't projected on, so their neighbours' counts and shares take in part of that weight."], "values": {"filled_shells": {"Ti 3d": {"electrons_per_atom": 2.7, "centre_eV": -2.54, "lower_mark_eV": -4.9, "upper_mark_eV": -0.4}, "Pd 4d": {"electrons_per_atom": 9.3, "centre_eV": -2.95, "lower_mark_eV": -4.9, "upper_mark_eV": -1.0}, "Zn 3d": {"electrons_per_atom": 10.0, "centre_eV": -6.91, "lower_mark_eV": -7.0, "upper_mark_eV": -6.3}}, "states_at_the_fermi_level_per_eV_per_atom": 0.57, "mean_states_per_eV_per_atom_in_ranges_from_the_fermi_level": {"−1.5 to 0 eV": 1.02, "−0.3 to 0 eV": 0.8, "0 to 0.3 eV": 0.35, "0 to 1.5 eV": 0.76}, "shares_at_the_fermi_level_percent": {"Pd 4d": 62, "Ti 3d": 18, "the rest": 19}, "states_at_the_fermi_level_per_eV_per_atom_of_its_element": {"Ti 3d": 0.63, "Pd 4d": 0.47, "Zn 3d": 0.015}}, "structure": {"cell": {"a": 3.902, "c": 11.592}, "sites": [["Ti", "2g", 0, 0, 0.3263], ["Pd", "1c", 0.5, 0.5, 0], ["Pd", "2e", 0, 0.5, 0.5], ["Pd", "2h", 0.5, 0.5, 0.335], ["Pd", "4i", 0, 0.5, 0.1693], ["Zn", "1a", 0, 0, 0]], "relaxed_in": "r²SCAN", "starting_structure": "a calculated one from the Alexandria database"}, "ground_state": {"method": "r²SCAN", "program": "our DFT code", "energy_above_hull_meV_per_atom": 3, "magnetic_order": "none"}, "notes_on_the_results": {"notes": ["Within 1.5 eV of the Fermi level the density of states, per eV and atom and averaged over about 0.1 eV, is highest (1.81) at +1.10 eV. Within 1.5 eV of the Fermi level it is lowest (0.086) at +0.60 eV."]}, "run_times": {"this_property": ["Our DFT code, r²SCAN single point with density of states (12 atoms, 243 k-points, 1,734-point k-mesh for the density of states): 22 s on 16 vCPUs (AMD EPYC)."]}}